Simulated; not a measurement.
{"formula": "Ni31Si12", "space_group": "P321", "property": "the elastic constants, and the bulk, shear and Young's moduli", "method": {"name": "small strains, starting from the crystal as relaxed in revTPSS", "program": "VASP 6.6.1", "run_in": "revTPSS", "as_run": ["VASP strained the relaxed crystal, in revTPSS."], "in_general": "The cell is strained slightly along each independent direction, its atoms are relaxed, and the elastic constants are read from the stresses, in the ground state's own method and magnetic order. The moduli are Hill's means for a dense polycrystal at 0 K. They say how a perfect crystal gives at first, and nothing of when it yields or breaks. Our DFT code, VASP or ABINIT gives the forces and stresses, and our own scripts fit the constants to them. Outside our DFT code they also relax the atoms, and they correct VASP's stress for its cutoff."}, "notes": ["VASP strained the relaxed crystal, in revTPSS."], "values": {"bulk_modulus_in_GPa": null, "shear_modulus_in_GPa": null, "Young's_modulus_in_GPa": null}, "structure": {"cell": {"a": 6.581, "c": 12.082}, "sites": [["Ni", "1a", 0, 0, 0], ["Ni", "2c", 0, 0, 0.4022], ["Ni", "2d", "1/3", "2/3", 0.0662], ["Ni", "2d", "1/3", "2/3", 0.5717], ["Ni", "6g", 0.0337, 0.3585, 0.1951], ["Ni", "6g", 0.037, 0.7021, 0.6975], ["Ni", "6g", 0.0572, 0.6919, 0.903], ["Ni", "6g", 0.0737, 0.4073, 0.4039], ["Si", "2c", 0, 0, 0.2055], ["Si", "2d", "1/3", "2/3", 0.275], ["Si", "2d", "1/3", "2/3", 0.7769], ["Si", "3e", 0.3504, 0, 0], ["Si", "3f", 0.6821, 0, 0.5]], "relaxed_in": "revTPSS", "starting_structure": "a measured one from the Crystallography Open Database"}, "notes_on_the_results": {"notes": ["Stiffness: no result. A strained cell's calculation didn't finish."]}, "run_times": {"this_calculation": ["The learned potential PET-OMat, finite-difference Hessian to precondition DFT's relaxation (43 atoms): 27 s on 4 vCPUs (AMD EPYC).", "VASP, revTPSS relaxation in a fixed cell for the elastic constants, unfinished (43 atoms, 405 k-points): 16 h on 32 vCPUs (AMD EPYC).", "Together these used 500 vCPU-hours."]}}